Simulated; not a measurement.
{"formula": "WO3", "space_group": "Pbcm", "property": "relaxed structure and formation energy", "method": {"name": "r²SCAN", "program": "our DFT code", "known_error": "On oxides and halides in our tests, it missed measured formation enthalpies by 0.07 eV per atom and volumes by 1% on average. Its competing phases and elements may have used one too. Put on one zero, their energies agreed within 0.13 meV per atom in nine of ten, but about one magnetic run in fifty ended in another state."}, "notes": ["A learned potential took the relaxation's first steps, and DFT finished it. No distortion of lower symmetry was looked for, except any that an order of spins or orbitals brings, so the crystal may be unstable against one.", "The values with spin–orbit coupling rest on a further run, with no atom moved. All the others leave it out. In our tests on six compounds, our DFT code and VASP differed by 0.01 eV per atom on average in the coupling's effect on the formation energy.", "The hull is built from a list of measured and predicted phases of these elements, in the same method. Most of those were relaxed by a learned potential and then loosely by DFT, which in a few left the potential's cell as it was.", "In our tests the cohesive energies of 22 transition metals missed by 0.4 eV per atom on average, and a compound carries its elements' errors in proportion.", "A label such as O1 counts that element's sites, in the structure's order.", "The formation energy is relative to bcc W and O₂ molecules.", "A real form can lie above another if it is made at high pressure or temperature. DFT can also misrank two forms, as r²SCAN puts rutile above anatase, and hcp Co above bcc.", "The gap in r²SCAN is typically 20 to 30% too narrow, by our tests."], "structure": {"cell": {"a": 3.874, "b": 7.728, "c": 7.461}, "sites": [["W", "4d", 0.0495, 0.2182, 0.25], ["O", "4c", 0.9957, 0.25, 0], ["O", "4d", 0.005, 0.9905, 0.25], ["O", "4d", 0.4958, 0.7374, 0.25]], "relaxed_in": "r²SCAN", "before_relaxation": {"source": "a calculated one from the Materials Project", "space_group": "P2_1/c", "cell": {"a": 3.944, "b": 7.781, "c": 7.539, "beta": 90.1}, "sites": [["W", "4e", 0.054, 0.2158, 0.2452], ["O", "4e", 0.0012, 0.2496, 0.9984], ["O", "4e", 0.0011, 0.5134, 0.7493], ["O", "4e", 0.4937, 0.7301, 0.2507]]}}, "values": {"formation_energy_eV_per_atom": -2.307, "energy_above_hull_meV_per_atom": 7, "cohesive_energy_eV_per_atom": 6.43, "band_gap_eV": 1.9, "gap_is_direct": false, "least_direct_gap_eV": 1.91, "density_g_per_cm3": 6.89, "volume_Å3_per_atom": 13.96, "magnetic_order": "none", "formation_energy_with_spin_orbit_eV_per_atom": -2.291, "band_gap_with_spin_orbit_eV": 1.83, "least_direct_gap_with_spin_orbit_eV": 1.85, "dimensions_of_bonding": 3, "is_polar": false, "nearest_neighbours_Å": {"W–O": 1.77}, "neighbours": {"W": "6 O at 1.77 to 2.12 Å [WO₆ octahedron, uneven bonds, angles 80 to 100°]", "O1": "2 W at 1.89 Å (167° apart)", "O2": "2 W at 1.77 and 2.11 Å (180° apart)", "O3": "2 W at 1.77 and 2.12 Å (171° apart)"}, "shortest_distances_of_other_pairs_Å": {"W–W": 3.76}, "lowest_mixture_of_other_formulas": [{"formula": "W25O73", "space_group": "P2/c", "share_of_atoms": 0.98, "formation_energy_eV_per_atom": -2.31, "structure_is_from": "the Materials Project"}, {"formula": "O2", "space_group": "C2/m", "share_of_atoms": 0.02, "formation_energy_eV_per_atom": -0.028, "structure_is_from": "the Materials Project"}], "energy_above_that_mixture_meV_per_atom": -42}, "measured": ["Measured on WO3 (P21/c): band gap 2.7 eV (indirect).", "Measured on WO3 (monoclinic): band gap 2.6 eV (approximate value).", "Measured on WO3 (γ, monoclinic I): band gap 2.6 eV (298 K).", "Measured on WO3 (P21/c): cohesive energy 2439.8 kJ/mol (standard enthalpy of atomisation at 298 K).", "Measured on WO3 (P21/c): cohesive energy 2439.8 kJ/mol, or 6.3217 eV per atom (standard enthalpy of atomisation at 298 K).", "Measured on WO3 (P21/c): density 7.3 g/cm³.", "Measured on WO3 (P21/c): density 7.16 g/cm³ (crystalline, approximate).", "Measured on WO3 (monoclinic, P21/c): density 7.2 g/cm³.", "Measured on WO3 (yellow, P21/c): formation enthalpy -200.8 kcal/mol (298 K).", "Measured on WO3 (P21/c): formation enthalpy -201.45 kcal/mol (298 K, yellow form).", "Measured on WO3 (monoclinic, P21/c): formation enthalpy -842.7 kJ/mol (298 K).", "Measured on WO3 (P21/c): smallest direct gap 3.5 eV (direct optical gap, photoelectrochemical).", "Measured on WO3 (P21/c): volume 13.22 Å³/atom (diffraction).", "Measured on WO3 (P21/c): volume 13.24 Å³/atom (diffraction)."], "notes_on_the_results": {"notes": ["The crystal's relaxation began in space group P2_1/c with 16 atoms in the primitive cell, and ended within 0.03 Å of the higher symmetry of space group Pbcm.", "Through its 6 O, W shares corners with 6 W (W–O–W 167 to 180°).", "The crystal lies 7 meV per atom above another structure of this formula, a measured one (COD 2106293) in space group P-1. That structure has a formation energy of −2.313 eV per atom and 13.4 Å³ per atom, and is listed with 32 atoms in its primitive cell. On its own mesh of k-points, that structure's gap is 2.1 eV in r²SCAN.", "The relaxed crystal is itself among the listed phases, one from the Materials Project, and the Materials Project or the COD lists a sample in that entry's space group, which needn't be the relaxed crystal's.", "No moments survive from a start with parallel spins.", "The band gap is indirect, from the zone-boundary point k = (0.5, 0, 0) to Γ. The least direct gap lies at Γ. Here k is in the reciprocal axes of the conventional cell."]}, "run_times": {"relaxation_and_ground_state": ["The learned potential PET-MAD, first guess at the structure, which DFT may not use (16 atoms): 17 s on 4 vCPUs (Intel Xeon).", "Our DFT code, r²SCAN single point, 2 runs (16 atoms): 4 s (36 k-points) and 8 s (54 k-points, spin-polarised) on 4 vCPUs (AMD EPYC).", "Our DFT code, r²SCAN relaxation, 2 runs (16 atoms): 5 s (54 k-points, 7 steps) and 6 s (192 k-points, 2 steps) on 16 vCPUs (AMD EPYC).", "Our DFT code, r²SCAN single point with band energies (16 atoms, 54 k-points, bands at 93 k-points): 5 s on 16 vCPUs (AMD EPYC).", "Our DFT code, r²SCAN single point with band energies (16 atoms, 54 k-points, bands at 20 k-points): 6 s on 4 vCPUs (AMD EPYC).", "Our DFT code, r²SCAN+SOC single point with band energies (16 atoms, 36 k-points, bands at 12 k-points): 6 s on 16 vCPUs (AMD EPYC).", "Together these used 8.2 vCPU-minutes."]}}